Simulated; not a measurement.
{"formula": "HfB", "space_group": "Cmcm", "property": "Bader charges", "method": {"name": "r²SCAN, with Bader's analysis of the density", "program": "our DFT code", "known_error": "In our tests on over 100 crystals, our DFT code's and VASP's mean charges of an element differed by 0.01 e in the median, and by about 0.3 e at most, in perchlorates, where our DFT code's match a calculation with all the electrons."}, "notes": ["A Bader charge is not an oxidation state: in a salt it's usually smaller, and in an alloy it also counts how the atoms share the space.", "Our own script averages the atoms' charges, and gives any maximum of the density on a bond between two like atoms of a non-metal or metalloid to those atoms.", "Electrons between the atoms, as in an electride, count as an atom's unless the density has a maximum there.", "The values leave out spin–orbit coupling."], "caution": "The crystal's structure or ground state is in some doubt; see the notes after the results.", "values": {"mean_charges_e": {"Hf": 1.36, "B": -1.36}, "mean_basin_volumes_Å3": {"Hf": 13.8, "B": 12.0}}, "structure": {"cell": {"a": 3.506, "b": 9.136, "c": 3.223}, "sites": [["Hf", "4c", 0, 0.1424, 0.25], ["B", "4c", 0, 0.4438, 0.25]], "relaxed_in": "r²SCAN", "starting_structure": "a calculated one from the Alexandria database"}, "ground_state": {"method": "r²SCAN", "program": "our DFT code", "energy_above_hull_meV_per_atom": 25, "magnetic_order": "none"}, "notes_on_the_results": {"notes": ["The remaining notes are on the crystal's structure and ground state.", "Another structure of this formula, one built by analogy with a form of TiB, in space group Pnma, lies 12 meV per atom below the crystal."]}, "run_times": {"this_property": ["Our DFT code, r²SCAN single point with Bader charges (4 atoms, 4,080 k-points): 25 s on 4 vCPUs (AMD EPYC)."]}}